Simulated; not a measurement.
{"formula": "Pt3Cu8", "space_group": "C2/m", "property": "relaxed structure and formation energy", "method": {"name": "r²SCAN", "program": "our DFT code", "known_error": "On alloys and other crystals with few anions or none in our tests, it missed measured formation enthalpies by 0.05 eV per atom and volumes by 1.5% on average. Its competing phases and elements may have used any of our builds. Put on one zero, their energies agreed within 0.13 meV per atom in nine of ten, but about one magnetic run in fifty ended in another state."}, "notes": ["A learned potential took the relaxation's first steps, and DFT finished it. No distortion of lower symmetry was looked for, except any that an order of spins or orbitals brings, so the crystal may be unstable against one.", "The values with spin–orbit coupling rest on a further run, with no atom moved. All the others leave it out. In our tests on six compounds, our DFT code and VASP differed by 0.01 eV per atom on average in the coupling's effect on the formation energy.", "The hull is built from a list of measured and predicted phases of these elements, in the same method. Most of those were relaxed by a learned potential and then loosely by DFT, which in a few left the potential's cell as it was.", "In our tests the cohesive energies of 22 transition metals missed by 0.4 eV per atom on average, and a compound carries its elements' errors in proportion.", "The states at the Fermi level are averaged over about 0.1 eV.", "A label such as Pt1 counts that element's sites, in the structure's order.", "The formation energy is relative to fcc Pt and fcc Cu.", "Our list of phases has no other structure of this formula, so none was compared."], "structure": {"cell": {"a": 8.207, "b": 3.705, "c": 9.48, "beta": 105.57}, "sites": [["Pt", "2a", 0, 0, 0], ["Pt", "4i", 0.0931, 0, 0.641], ["Cu", "4i", 0.1813, 0, 0.2712], ["Cu", "4i", 0.2735, 0, 0.91], ["Cu", "4i", 0.3618, 0, 0.545], ["Cu", "4i", 0.4541, 0, 0.1808]], "relaxed_in": "r²SCAN", "before_relaxation": {"source": "a calculated one from the Alexandria database", "space_group": "C2/m", "cell": {"a": 8.298, "b": 3.752, "c": 9.586, "beta": 105.58}, "sites": [["Pt", "2a", 0, 0, 0], ["Pt", "4i", 0.0932, 0, 0.6409], ["Cu", "4i", 0.1813, 0, 0.2713], ["Cu", "4i", 0.2736, 0, 0.9103], ["Cu", "4i", 0.3621, 0, 0.545], ["Cu", "4i", 0.4537, 0, 0.1807]]}}, "values": {"formation_energy_eV_per_atom": -0.146, "energy_above_hull_meV_per_atom": 16, "cohesive_energy_eV_per_atom": 4.53, "band_gap_eV": 0.0, "states_at_fermi_level_per_eV_per_atom": 0.3, "unenhanced_sommerfeld_coefficient_mJ_per_K2_per_mol_of_atoms": 0.7, "density_g_per_cm3": 13.08, "volume_Å3_per_atom": 12.62, "magnetic_order": "none", "formation_energy_with_spin_orbit_eV_per_atom": -0.134, "band_gap_with_spin_orbit_eV": 0.0, "states_at_fermi_level_with_spin_orbit_per_eV_per_atom": 0.32, "dimensions_of_bonding": 3, "is_polar": false, "nearest_neighbours_Å": {"Pt–Cu": 2.58, "Cu–Cu": 2.59}, "neighbours": {"Pt1": "12 Cu (6 at 2.60, 2 at 2.61 and 4 at 2.62 Å) [cuboctahedron]", "Pt2": "11 Cu at 2.58 to 2.65 Å and 1 Pt at 2.70 Å [cuboctahedron]", "Cu1": "4 Pt (2 at 2.59 and 2 at 2.60 Å) and 8 Cu at 2.60 to 2.63 Å [cuboctahedron]", "Cu2": "4 Pt (1 at 2.58, 2 at 2.60 and 1 at 2.61 Å) and 8 Cu (2 at 2.60, 2 at 2.61 and 4 at 2.62 Å) [cuboctahedron]", "Cu3": "7 Cu (2 at 2.59, 1 at 2.62 and 4 at 2.63 Å) and 5 Pt (1 at 2.60, 2 at 2.63 and 2 at 2.65 Å) [cuboctahedron]", "Cu4": "8 Cu (3 at 2.60, 4 at 2.61 and 1 at 2.63 Å) and 4 Pt (2 at 2.61 and 2 at 2.62 Å) [cuboctahedron]"}, "lowest_mixture_of_other_formulas": [{"formula": "PtCu3", "space_group": "P4/mmm", "share_of_atoms": 0.909, "formation_energy_eV_per_atom": -0.16, "structure_is_by_analogy": true}, {"formula": "PtCu", "space_group": "R-3m", "share_of_atoms": 0.091, "formation_energy_eV_per_atom": -0.184, "structure_is_from": "the Materials Project"}], "energy_above_that_mixture_meV_per_atom": 16}, "notes_on_the_results": {"notes": ["The relaxed crystal is itself among the listed phases, one from Alexandria.", "No lower state came from starting with parallel spins."]}, "run_times": {"relaxation_and_ground_state": ["The learned potential PET-MAD, first guess at the structure, which DFT may not use (11 atoms): 17 s on 4 vCPUs (AMD EPYC).", "Our DFT code, r²SCAN single point, 2 runs (11 atoms): 15 s (240 k-points, light settings) and 21 s (72 k-points, spin-polarised) on 4 vCPUs (AMD EPYC).", "Our DFT code, r²SCAN single point, 3 runs (11 atoms): from 10 s (240 k-points, spin-polarised, light settings) to 17 s (735 k-points) on 16 vCPUs (AMD EPYC), summing to 38 s.", "Our DFT code, r²SCAN relaxation, 2 runs (11 atoms, 5 steps): 12 s (288 k-points) and 24 s (735 k-points) on 16 vCPUs (AMD EPYC).", "Our DFT code, r²SCAN single point with band energies (11 atoms, 405 k-points, bands at 451 k-points): 26 s on 16 vCPUs (AMD EPYC).", "Our DFT code, r²SCAN single point with density of states (11 atoms, 144 k-points, 1,152-point k-mesh for the density of states): 15 s on 16 vCPUs (AMD EPYC).", "Our DFT code, r²SCAN+SOC single point with density of states (11 atoms, 144 k-points, 1,152-point k-mesh for the density of states): 62 s on 16 vCPUs (AMD EPYC).", "Together these used 51 vCPU-minutes."]}}